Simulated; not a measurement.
{"formula": "Y4RhS3", "space_group": "Cmmm", "property": "plasma frequency and Fermi velocity", "method": {"name": "r²SCAN", "program": "The DFT code and BoltzTraP2 26.3.1", "known_error": "In our tests on 28 metals, its plasma frequencies missed the measured ones by 13% in the median and were mostly too high, most of all in the magnets Fe and FeSn, at 1.7 and 2.6 times the measured."}, "notes": ["BoltzTraP2 interpolated the bands from 501 irreducible k-points. The sums over the Fermi surface are at 300 K, without spin–orbit coupling. The plasma frequency is Drude's, unscreened. All electrons are taken to have one mean free path λ, which isn't calculated. Correlations that make electrons heavier are left out."], "structure": {"cell": {"a": 7.996, "b": 11.259, "c": 3.907}, "sites": [["Y", "4g", 0.2605, 0, 0], ["Y", "4j", 0, 0.2535, 0.5], ["Rh", "2c", 0.5, 0, 0.5], ["S", "2d", 0, 0, 0.5], ["S", "4e", 0.25, 0.25, 0]], "relaxed_in": "r²SCAN", "starting_structure": "a calculated one from the Alexandria database"}, "values": {"plasma_frequency_eV": 2.93, "rms_fermi_velocity_1e5_m_per_s": 3.43, "resistivity_times_mean_free_path_1e-16_ohm_m2": 21.3, "lowest_plasma_frequency_eV": 2.5, "highest_plasma_frequency_eV": 3.23, "resistivity_times_mean_free_path_along_best_axis_1e-16_ohm_m2": 18.0, "resistivity_times_mean_free_path_along_worst_axis_1e-16_ohm_m2": 27.5}, "ground_state": {"method": "r²SCAN", "program": "dft", "energy_above_hull_meV_per_atom": 44, "magnetic_order": "none"}, "notes_on_the_results": {"notes": ["The plasma frequency is 3.23 eV along c, 3.00 along a and 2.50 along b, with a root mean square of 2.93. On their own k-mesh, these sums have 0.62 states per eV and atom at the Fermi level.", "The resistivity times λ is 18.0 × 10⁻¹⁶ Ω m² along c, 20.4 along a and 27.5 along b, with a harmonic mean of 21.3."]}, "run_times": {"this_property": ["r²SCAN single point with band energies (8 atoms, 250 k-points, bands at 81 k-points): 17 s on 4 vCPUs (AMD EPYC).", "r²SCAN single point with band energies, 4 runs (8 atoms, 250 k-points): from 7 s (bands at 198 k-points) to 12 s (bands at 501 k-points) on 16 vCPUs (AMD EPYC), summing to 39 s.", "BoltzTraP2, band interpolation and Boltzmann transport, 3 runs (8 atoms, 4 bands): from 3 s (81 irreducible k-points) to 5 s (501 irreducible k-points) on 4 vCPUs (AMD EPYC), summing to 12 s.", "Together these used 12 vCPU-minutes."]}}